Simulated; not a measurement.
{"formula": "Au2GeSb", "space_group": "R-3m", "property": "relaxed structure and formation energy", "method": {"name": "r²SCAN", "program": "dft", "known_error": "On compounds other than oxides and halides in our tests, it missed measured formation enthalpies by 0.06 eV per atom and volumes by 1.6% on average. Its competing phases and elements may have used any of our builds. Put on one zero, their energies agreed within 0.13 meV per atom in nine of ten, but about one magnetic run in fifty ended in another state."}, "notes": ["A learned potential took the relaxation's first steps, and DFT finished it. No distortion of lower symmetry was looked for, except any that an order of spins or orbitals brings, so the crystal may be unstable against one.", "The values with spin–orbit coupling rest on a further run, with no atom moved. All the others leave it out.", "The hull is built from a list of measured and predicted phases of these elements, in the same method. Most of those were relaxed by a learned potential and then loosely by DFT, which in a few left the potential's cell as it was.", "In our tests the cohesive energies of 22 transition metals missed by 0.4 eV per atom on average, and a compound carries its elements' errors in proportion.", "The states at the Fermi level are averaged over about 0.1 eV.", "The formation energy is relative to fcc Au, diamond Ge and rhombohedral Sb.", "Our list of phases has no other structure of this formula, so none was compared."], "values": {"formation_energy_eV_per_atom": 0.07, "energy_above_hull_meV_per_atom": 105, "cohesive_energy_eV_per_atom": 3.25, "band_gap_eV": 0.0, "states_at_fermi_level_per_eV_per_atom": 0.4, "unenhanced_sommerfeld_coefficient_mJ_per_K2_per_mol_of_atoms": 0.95, "density_g_per_cm3": 11.57, "volume_Å3_per_atom": 21.11, "magnetic_order": "none", "formation_energy_with_spin_orbit_eV_per_atom": 0.067, "band_gap_with_spin_orbit_eV": 0.0, "states_at_fermi_level_with_spin_orbit_per_eV_per_atom": 0.42, "dimensions_of_bonding": 3, "is_polar": false, "nearest_neighbours_Å": {"Au–Ge": 2.68, "Au–Sb": 2.86}, "neighbours": {"Au": "3 Ge at 2.68 Å and 3 Sb at 2.86 Å", "Ge": "6 Au at 2.68 Å [octahedron, angles 85 to 95°]", "Sb": "6 Au at 2.86 Å [octahedron]"}, "shortest_distances_of_other_pairs_Å": {"Au–Au": 3.6, "Ge–Sb": 3.86, "Ge–Ge": 3.96, "Sb–Sb": 3.96}, "lowest_mixture_of_other_formulas": [{"formula": "AuGeSb", "space_group": "C2", "share_of_atoms": 0.75, "formation_energy_eV_per_atom": -0.046, "structure_is_by_analogy": true}, {"formula": "Au", "share_of_atoms": 0.25}], "energy_above_that_mixture_meV_per_atom": 105}, "structure": {"cell": {"a": 3.955, "c": 18.704}, "sites": [["Au", "6c", 0, 0, 0.2588], ["Ge", "3a", 0, 0, 0], ["Sb", "3b", 0, 0, 0.5]], "relaxed_in": "r²SCAN", "before_relaxation": {"source": "a calculated one from the Alexandria database", "space_group": "R-3m", "cell": {"a": 4.01, "c": 18.827}, "sites": [["Au", "6c", 0, 0, 0.2587], ["Ge", "3a", 0, 0, 0], ["Sb", "3b", 0, 0, 0.5]]}}, "notes_on_the_results": {"notes": ["No lower state came from starting with parallel or opposed spins."]}, "run_times": {"relaxation_and_ground_state": ["The learned potential PET-MAD, first guess at the structure, which DFT may not use (4 atoms): 8 s on 4 vCPUs (AMD EPYC).", "r²SCAN single point, 8 runs: from 5 s (4 atoms, 108 k-points, spin-polarised) to 39 s (8 atoms, 196 k-points, spin-polarised, light settings) on 4 vCPUs, summing to 2.1 min.", "r²SCAN relaxation (4 atoms, 500 k-points, 6 steps): 20 s on 4 vCPUs (Intel Xeon).", "r²SCAN relaxation (4 atoms, 2,916 k-points, 6 steps): 17 s on 16 vCPUs (Intel Xeon).", "r²SCAN single point with band energies (4 atoms, 500 k-points, bands at 266 k-points): 19 s on 4 vCPUs (Intel Xeon).", "r²SCAN single point with density of states (4 atoms, 1,728 k-points): 10 s on 4 vCPUs (AMD EPYC).", "r²SCAN+SOC single point with density of states (4 atoms, 1,728 k-points): 20 s on 16 vCPUs (Intel Xeon).", "Together these used 22 vCPU-minutes."]}}